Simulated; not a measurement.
{"formula": "EuCo2P2", "space_group": "I4/mmm", "property": "a calculation that gave no result", "of": {"calculation": "a search for hops in a learned potential", "settings": {"ion": "Co", "by": "vacancy"}}, "method": {"name": "a search for hops in a learned potential, for the crystal as relaxed in r²SCAN", "program": "UPET 0.3.1, and the DFT code"}, "notes": ["The remaining notes are on the crystal's structure and ground state.", "r²SCAN puts Eu's filled 4f levels too high, which narrows the gap of a compound of divalent Eu or closes it, and its volume can be 5% too small.", "r²SCAN can give a metal moments that are too large, or that the real one lacks, and can choose the wrong order."], "caution": "The crystal's structure or ground state is in some doubt; see the notes after the results.", "structure": {"cell": {"a": 3.778, "c": 10.804}, "sites": [["Eu", "2a", 0, 0, 0], ["Co", "4d", 0, 0.5, 0.25], ["P", "4e", 0, 0, 0.3531]], "relaxed_in": "r²SCAN", "starting_structure": "a calculated one from the Materials Project"}, "ground_state": {"method": "r²SCAN", "program": "dft", "energy_above_hull_meV_per_atom": 0, "magnetic_order": "ferromagnetic", "kind_of_order_is_decided_in_this_method": false}, "notes_on_the_results": {"notes": ["No barrier is given for Co by vacancies, since the lowest path that was found between Co's own sites needs a hop of 2.67 Å, while P's lie 2.19 Å from them, so that a cycle of jumps through those, which isn't tried, may be lower. So DFT had no sound path to calculate. The search ran in the learned potential PET-OMat, in a supercell of 45 atoms that repeats every 9.7 Å, with the crystal's lattice held. The vacancy and its saddles were then relaxed again in a cell of 270 atoms (16.0 Å), whose energies are given. Energies are counted from the vacancy's lowest form. The lowest hops are one of 2.67 Å along ⟨110⟩, with its saddle at 1.83 eV; one of 3.78 Å along a, at 3.03 eV; one of 5.40 Å along c, at 3.78 eV. Of 4 candidate hops, 3 were followed to a saddle. As the potential relaxes them, without DFT, the hops that it followed to a saddle cross the crystal in the ab plane at 1.83 eV, which fails a check and may be far off. That figure doesn't count as a value. Every barrier, place, length and energy here, but the perfect crystal's, comes from structures that the learned potential relaxed and DFT didn't. Within one search, any second potential only recalculates the energies, with no atom moved, and its figures aren't given here.", "The remaining notes are on the crystal's structure and ground state.", "Learned potentials relaxed some other structures of this formula and put them higher, and DFT didn't calculate them, so one may still be lower.", "The magnetic order is undecided, since the lowest states are too close to rank with confidence."]}, "run_times": {"this_calculation": ["The learned potential PET-OMat, relaxations and nudged elastic bands for a vacancy's hops, then single points of the smaller cell in MACE-MPA-0 (44 atoms, at least 3 paths, minima and saddles relaxed again with 269 atoms): 7.0 min on 16 vCPUs (AMD EPYC)."]}}